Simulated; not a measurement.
{"formula": "CaCr2O4", "space_group": "Pnma", "property": "effective masses", "method": {"name": "r²SCAN+U without spin–orbit coupling or phonons, as the bare bands' conductivity masses, averaged over each edge's carriers at 300 K", "program": "The DFT code and BoltzTraP2 26.3.1"}, "notes": ["A carrier's mass is the harmonic mean over directions.", "The distance to the next band is the least at one k-point, among the states within 0.1 eV of the edge.", "The masses are averaged over magnetic domains.", "The moments are held in their order, which a real crystal may have lost at 300 K. Another order, even of nearly the same energy, can halve or double a heavy mass.", "Values are capped at 50 mₑ. A heavier mass is only rough, and the interpolation's noise can make it far too light.", "These masses can depend strongly on the U, and with the same U two codes differed by a quarter in one of our tests. Real carriers in such a crystal may hop as small polarons, which are left out.", "The remaining notes are on the crystal's structure and ground state.", "In our tests on oxides, the gap in r²SCAN with a U missed measured ones by 0.5 eV on average, and was about as often too wide as too narrow.", "r²SCAN+U can choose the wrong magnetic order, or give one to a crystal that really has none."], "caution": "Some of these results are doubtful; see the notes after them.", "values": {"electron_mass_mₑ": 9.7, "electron_masses_by_direction_mₑ": {"along b": 5.0, "along a": 11, "along c": "over 50"}, "electron_density_of_states_mass_mₑ": 14, "effective_density_of_conduction_states_at_300_K_per_cm3": 1.3e+21, "distance_to_the_next_conduction_band_of_its_spin_eV": 0.0, "hole_mass_mₑ": 11, "hole_masses_by_direction_mₑ": {"along b": 8.0, "along a": 13, "along c": 16}, "hole_density_of_states_mass_mₑ": 12, "effective_density_of_valence_states_at_300_K_per_cm3": 9.9e+20, "distance_to_the_next_valence_band_of_its_spin_eV": 0.0}, "structure": {"cell": {"a": 9.091, "b": 2.967, "c": 10.64}, "sites": [["Ca", "4c", 0.2403, 0.25, 0.1594], ["Cr", "4c", 0.0596, 0.25, 0.3871], ["Cr", "4c", 0.0836, 0.25, 0.899], ["O", "4c", 0.0827, 0.25, 0.573], ["O", "4c", 0.2977, 0.25, 0.8389], ["O", "4c", 0.3833, 0.25, 0.5251], ["O", "4c", 0.4726, 0.25, 0.2852]], "relaxed_in": "r²SCAN+U (U = 1 eV on Cr)", "starting_structure": "a measured one from the Crystallography Open Database"}, "ground_state": {"method": "r²SCAN+U", "program": "dft", "energy_above_hull_meV_per_atom": 0, "magnetic_order": "antiferromagnetic"}, "notes_on_the_results": {"notes": ["Electrons: 5.02 mₑ along b, 11.1 along a and 53 along c, with a harmonic mean of 9.73. Their density-of-states mass, with all bands and valleys, is 13.9 mₑ. At the edge's own wavevector, the next band of its spin lies 0.03 eV higher. Among the states within 0.1 eV of the edge, that vertical distance falls to zero.", "Two bands of one spin meet at the valence top.", "The magnetic cell is twice as large as the crystal's primitive cell. That folds the bands, so the next band can be the same one, brought from another wavevector."], "on_the_method": {"known_error": "We have no test on magnets or on bands as narrow as its electrons' and holes', whose masses depend strongly on the functional and the U, and whose real carriers often hop as small polarons."}}, "run_times": {"this_property": ["r²SCAN+U single point with band energies, 8 runs (56 atoms, 80 k-points, spin-polarised): from 3.5 min (bands at 32 k-points) to 10 min (bands at 160 k-points) on 16 vCPUs, summing to 51 min.", "BoltzTraP2, band interpolation and Boltzmann transport (56 atoms, 54 bands, 292 irreducible k-points): 7 s on 4 vCPUs (AMD EPYC).", "Together these used 14 vCPU-hours."]}}